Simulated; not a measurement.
{"formula": "LaCu2Zn2", "space_group": "I4/mmm", "property": "relaxed structure and formation energy", "method": {"name": "r²SCAN", "program": "dft", "known_error": "On alloys and other crystals with few anions or none in our tests, it missed measured formation enthalpies by 0.05 eV per atom and volumes by 1.5% on average. Its competing phases and elements may have used any of our builds. Put on one zero, their energies agreed within 0.13 meV per atom in nine of ten, but about one magnetic run in fifty ended in another state."}, "notes": ["The hull is built from a list of measured and predicted phases of these elements, in the same method. Most of those were relaxed by a learned potential and then loosely by DFT, which in a few left the potential's cell as it was.", "In our tests the cohesive energies of 22 transition metals missed by 0.4 eV per atom on average, and a compound carries its elements' errors in proportion.", "The states at the Fermi level are averaged over about 0.1 eV.", "The formation energy is relative to double hcp La, fcc Cu and hcp Zn.", "Our list of phases has no other structure of this formula, so none was compared."], "caution": "Some of these results are doubtful; see the notes after them.", "structure": {"cell": {"a": 4.089, "c": 10.825}, "sites": [["La", "2a", 0, 0, 0], ["Cu", "4e", 0, 0, 0.3847], ["Zn", "4d", 0, 0.5, 0.25]], "relaxed_in": "r²SCAN", "before_relaxation": {"source": "a calculated one from the Alexandria database", "space_group": "I4/mmm", "cell": {"a": 4.149, "c": 10.813}, "sites": [["La", "2a", 0, 0, 0], ["Cu", "4e", 0, 0, 0.3856], ["Zn", "4d", 0, 0.5, 0.25]]}}, "values": {"formation_energy_eV_per_atom": -0.242, "energy_above_hull_meV_per_atom": 47, "cohesive_energy_eV_per_atom": 3.17, "band_gap_eV": 0.0, "states_at_fermi_level_per_eV_per_atom": 0.64, "unenhanced_sommerfeld_coefficient_mJ_per_K2_per_mol_of_atoms": 1.52, "density_g_per_cm3": 7.28, "volume_Å3_per_atom": 18.1, "magnetic_order": "none", "dimensions_of_bonding": 3, "is_polar": false, "nearest_neighbours_Å": {"Cu–Cu": 2.5, "Cu–Zn": 2.51, "La–Cu": 3.15}, "neighbours": {"La": "8 Cu at 3.15 Å and 8 Zn at 3.39 Å", "Cu": "1 Cu at 2.50 Å, 4 Zn at 2.51 Å and 4 La at 3.15 Å", "Zn": "4 Cu at 2.51 Å, 4 Zn at 2.89 Å and 4 La at 3.39 Å [distorted cuboctahedron]"}, "lowest_mixture_of_other_formulas": [{"formula": "LaCu2Zn3", "space_group": "P6/mmm", "share_of_atoms": 0.8, "formation_energy_eV_per_atom": -0.313, "structure_is_by_analogy": true}, {"formula": "LaCu2", "space_group": "P6/mmm", "share_of_atoms": 0.2, "formation_energy_eV_per_atom": -0.195, "structure_is_from": "the Materials Project"}], "energy_above_that_mixture_meV_per_atom": 47}, "notes_on_the_results": {"notes": ["DFT reaches this structure both by itself and after a learned potential has taken the relaxation's first steps. No distortion of lower symmetry was looked for, except any that an order of spins or orbitals brings, so the crystal may be unstable against one.", "In a separate calculation of its elastic constants at 0 K, a strain lowered the structure's energy, so it came out mechanically unstable. These values are for it undistorted.", "No lower state came from starting with parallel or opposed spins."]}, "run_times": {"relaxation_and_ground_state": ["The learned potential PET-MAD, first guess at the structure, which DFT may not use (5 atoms): 11 s on 4 vCPUs (Intel Xeon).", "r²SCAN single point, 11 runs: from 6 s (5 atoms, 400 k-points, light settings) to 17 s (10 atoms, 200 k-points, spin-polarised, light settings) on 4 vCPUs (AMD EPYC), summing to 98 s.", "r²SCAN single point (10 atoms, 288 k-points, spin-polarised, light settings): 14 s on 16 vCPUs (AMD EPYC).", "r²SCAN relaxation, 3 runs (5 atoms): from 8 s (147 k-points, 4 steps) to 20 s (972 k-points, 6 steps) on 4 vCPUs (AMD EPYC), summing to 44 s.", "r²SCAN single point with band energies (5 atoms, 512 k-points, bands at 210 k-points): 12 s on 4 vCPUs (AMD EPYC).", "Together these used 15 vCPU-minutes."]}}